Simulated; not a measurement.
{"formula": "SbI3", "space_group": "R-3", "property": "relaxed structure and ground state", "method": {"name": "HSEsol", "program": "dft", "in_general": "The crystal is relaxed with density functional theory in a plane-wave PAW code, using HSEsol, a hybrid of PBEsol with a quarter of exact exchange at short range, with spin. DFT starts from a learned potential's guess (PET-MAD or PET-OMat) where that lies near the starting structure, and from the starting structure too where the guess goes far. A few collinear magnetic orders are tried wherever a moment survives, and the relaxation keeps the starting symmetry unless such an order lowers it. All this is at 0 K, for perfectly ordered crystals, without zero-point energy, spin–orbit coupling, a Hubbard U or long-range dispersion forces. Here r²SCAN relaxes each crystal first and searches its magnetic orders. HSEsol then relaxes it again on a coarser k-mesh, and its energy is corrected to the usual mesh by the change that r²SCAN shows between the two. In HSE06, where we tested it, that leaves an error of about 2 meV per atom in an insulator, and up to 20 in a metal. Where both functionals give a crystal no moments and a gap of over 0.15 eV, and r²SCAN shows that the coarser mesh displaces its structure, that is corrected in the same way.", "caveats": ["Spin–orbit coupling, which is left out, may narrow this gap. In our tests on 207 iodides, pooled over methods from PBE and r²SCAN to hybrids and G₀W₀, it took 0.2 eV off the gap in the median, and up to 0.5.", "HSEsol keeps HSE06's screening length, which HSE06's authors chose partly by its agreement with 13 solids' measured band gaps, and this crystal may have been among them."]}, "structure": {"cell": {"a": 7.436, "c": 20.888}, "sites": [["Sb", "6c", 0, 0, 0.1702], ["I", "18f", 0.0136, 0.3393, 0.9173]], "relaxed_in": "HSEsol", "starting_structure": "a measured one from the Crystallography Open Database", "before_relaxation": {"space_group": "R-3", "cell": {"a": 7.48, "c": 20.9}, "sites": [["Sb", "6c", 0, 0, 0.182], ["I", "18f", 0.002, 0.3415, 0.9195]]}}, "values": {"volume_Å3_per_atom": 41.68, "density_g_per_cm3": 5.01, "formation_energy_eV_per_atom": -0.361, "band_gap_eV": 2.64, "least_direct_gap_eV": 2.65, "magnetic_order": "none"}, "measured": ["Measured at an unlisted temperature: a = 7.480 Å and c = 20.900 Å (Zeitschrift für Kristallographie 123, 67, 1966; COD 8104286). The relaxed volume is 1.2% smaller. In the measured cell, the relaxed fractional coordinates put every atom within 0.25 Å of its measured place."], "notes_on_the_results": {"notes": ["Relaxed SbI₃: space group R-3, 8 atoms in the primitive cell, 41.68 Å³ per atom, 5.01 g/cm³", "Neighbours: Sb has 6 I (3 at 2.94 and 3 at 3.08 Å) [SbI₆ octahedron]. I has 2 Sb at 2.94 and 3.08 Å (91° apart).", "The strongest bonds, judged by their lengths, form layers, and the shortest contact between those is I–I at 4.25 Å.", "DFT ends in this structure both from the starting structure and from a learned potential's guess.", "Formation energy: −0.361 eV per atom, from rhombohedral Sb (space group R-3m) and solid I₂ (space group Cmce).", "Magnetism: no moments.", "r²SCAN had relaxed the crystal to 44.35 Å³ per atom.", "Band gap (HSEsol): 2.64 eV, indirect, from the zone-boundary point k = (0, 0, 1.5) to a point near k = (0, 0, 1). At their nearest, the two edges' k-points lie 0.15 Å⁻¹ apart. The least direct gap is 2.65 eV, at the zone-boundary point k = (0, 0, 1.5). Spin–orbit coupling, which is left out, may narrow this gap. In our tests on 207 iodides, pooled over methods from PBE and r²SCAN to hybrids and G₀W₀, it took 0.2 eV off the gap in the median, and up to 0.5. On this structure r²SCAN's gap is 2.33 eV, from the zone-boundary point k = (0, 0, 1.5) to a point near k = (0.14, 0.14, 0.25), and its least direct gap is 2.36 eV. Here k is in the reciprocal axes of the conventional cell."]}, "run_times": {"this_calculation": ["r²SCAN single point, 4 runs (8 atoms): from 5 s (16 k-points) to 22 s (3×3×3 k-mesh, spin-polarised) on 4 vCPUs, summing to 56 s.", "r²SCAN relaxation, 3 runs (8 atoms): from 22 s (25 k-points, 4 steps) to 78 s (3×3×3 k-mesh, 13 steps) on 4 vCPUs, summing to 2.4 min.", "r²SCAN relaxation (8 atoms, 100 k-points, 4 steps): 21 s on 16 vCPUs (AMD EPYC).", "HSEsol relaxation (8 atoms, 16 k-points, 7 steps): 3.2 min on 16 vCPUs (Intel Xeon).", "r²SCAN single point with band energies, 3 runs (8 atoms, 3×3×3 k-mesh): from 13 s (bands at 15 k-points) to 28 s (bands at 49 k-points) on 4 vCPUs, summing to 56 s.", "HSEsol single point with band energies (8 atoms, 3×3×3 k-mesh, bands at 7 k-points): 53 s on 16 vCPUs (AMD EPYC).", "Together these used 89 vCPU-minutes."]}}